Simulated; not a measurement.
{"material": "amorphous Ge₂₆Se₆₉Te₅", "nominal_atomic_percent": {"Ge": 26.0, "Se": 69.0, "Te": 5.0}, "how_its_cells_were_made": "A learned potential (a NEP) cooled 6 melts of about 100 atoms (starting temperature 1200 K) at 0.7 K/ps, under 0.3 GPa, and another, PET-MAD, annealed them. VASP, in r²SCAN+rVV10 without spin, then relaxed each glass's atoms and volume at 0 K. The melts were cooled under a load, which was chosen to bring six trial glasses near their measured densities. So fast a quench leaves more disorder than a real glass has, and the composition may really crystallise or unmix.", "cell": "Number 6 of 6. One cell's values scatter about the glass's.", "atoms_in_the_cell": {"Ge": 26, "Se": 69, "Te": 5}, "structure": {"method": "A learned potential's quench, last relaxed in r²SCAN+rVV10 by our DFT code.", "cubic_cell_side_angstrom": 14.595, "positions_angstrom": {"Ge": [[6.14, 6.61, 0.6], [9.62, 9.64, 8.04], [12.3, 0.9, 2.28], [0.29, 5.28, 13.55], [12.36, 5.28, 5.08], [1.95, 1.81, 9.26], [0.65, 8.1, 3.35], [11.47, 11.79, 10.61], [8.14, 5.9, 13.89], [0.4, 14.47, 1.4], [9.5, 10.66, 2.05], [8.15, 12.05, 5.19], [1.39, 11.28, 2.48], [2.71, 12.65, 14.16], [9.33, 2.84, 12.41], [9.2, 11.71, 13.34], [12.1, 1.92, 5.69], [5.92, 0.17, 4.54], [5.93, 7.47, 11.67], [5.8, 3.63, 4.46], [11.77, 5.35, 13.25], [1.61, 5.11, 10.15], [4.17, 7.34, 9.15], [5.36, 0.52, 10.59], [9.57, 6.12, 6.8], [5.59, 12.55, 13.18]], "Se": [[11.02, 1.83, 7.81], [13.43, 7.03, 12.8], [8.25, 7.19, 11.92], [14.06, 10.15, 3.33], [1.81, 7.39, 9.62], [12.83, 13.56, 0.99], [1.37, 5.57, 1.09], [7.42, 2.69, 3.02], [3.8, 9.85, 6.94], [10.64, 4.54, 11.35], [1.38, 9.84, 6.51], [11.62, 7.26, 4.02], [13.42, 11.08, 11.73], [4.81, 7.9, 13.72], [1.96, 0.25, 7.44], [14.0, 6.38, 2.18], [5.21, 5.59, 10.37], [7.43, 3.66, 13.54], [6.67, 2.38, 9.81], [1.73, 0.21, 14.08], [10.03, 9.89, 10.36], [10.22, 13.32, 11.91], [13.97, 4.39, 9.89], [10.3, 9.58, 13.58], [8.25, 4.16, 7.1], [10.52, 2.24, 1.39], [3.3, 10.1, 3.2], [2.78, 3.88, 8.47], [13.22, 3.67, 14.05], [10.42, 1.21, 13.81], [1.02, 11.11, 0.16], [10.13, 11.11, 4.28], [8.41, 7.59, 8.24], [4.91, 1.91, 5.82], [3.17, 1.17, 11.18], [0.98, 7.66, 5.71], [8.21, 14.44, 5.13], [8.77, 1.6, 10.42], [7.33, 9.73, 1.51], [6.56, 7.79, 2.63], [7.13, 10.94, 12.45], [2.62, 8.15, 2.02], [2.27, 4.7, 12.41], [5.38, 13.43, 8.88], [6.34, 0.15, 12.73], [1.58, 13.49, 3.22], [5.98, 0.97, 2.27], [4.77, 12.8, 5.18], [11.66, 9.43, 6.84], [5.27, 9.19, 10.16], [10.25, 6.06, 0.38], [14.46, 2.16, 10.42], [11.47, 9.9, 0.99], [14.43, 1.99, 2.25], [12.2, 12.8, 8.6], [9.35, 6.8, 4.49], [8.09, 11.41, 7.51], [3.58, 11.94, 12.08], [6.24, 11.42, 3.92], [4.75, 12.55, 0.82], [4.77, 4.68, 1.12], [11.89, 14.53, 4.43], [11.01, 3.5, 4.29], [6.55, 5.33, 5.94], [14.25, 2.69, 6.45], [11.77, 5.5, 7.4], [8.89, 12.68, 0.89], [4.47, 7.64, 6.79], [4.17, 5.02, 3.35]], "Te": [[13.11, 8.38, 8.62], [10.12, 14.04, 7.78], [0.01, 10.5, 9.52], [2.91, 12.89, 8.71], [0.18, 4.5, 4.73]]}}, "density": {"method": "The volume that VASP's r²SCAN+rVV10 gave after the learned potential's quench.", "known_error": "It was about 4% under the measured density in 32 chalcogenide glasses and films.", "g_per_cm3": 4.26}, "thermal_conductivity": {"method": "Calculated by the harmonic theory of Allen and Feldman, in r²SCAN+rVV10 without spin, by our plane-wave PAW DFT code. That relaxed the cell's atoms again at its volume, to 0.003 eV/Å, and found its force constants by perturbation theory, at 300 eV and Γ. They were interpolated to 4×4×4 wavevectors, with the long-ranged forces of the Born charges. A mode's diffusivity sums its couplings to the others by the heat flux, and we gave that sum's delta function a Gaussian's standard deviation of 0.39 meV, which is four spacings of the lower half of the modes. The modes have Bose–Einstein statistics, and the structure is frozen at every temperature. Anharmonicity, the long free paths of sound waves, any electrons' heat and a film's interfaces are left out.", "known_error": "It usually reads low, and it failed its check on changes. For about 35 chalcogenide glasses and films at room temperature, it gave a median of about 0.75 of the measured value, and 0.6 to 1.15 for eight in ten. Most bulk selenides read about 0.7, as did Ge₂Sb₂Te₅, the best-measured film, while one laboratory's films and two Te-rich glasses mostly read high. It followed the changes among bulk Ge–Ga–Se glasses, but among like tellurides it did worse than assuming none. Other temperatures are unchecked, and many such glasses soften or crystallise below 600 K.", "at_300_k_w_per_m_k": 0.133, "along_x_y_and_z_at_300_k_w_per_m_k": [0.128, 0.141, 0.13], "by_temperature_w_per_m_k": {"100 K": 0.117, "150 K": 0.125, "200 K": 0.129, "250 K": 0.132, "300 K": 0.133, "400 K": 0.134, "500 K": 0.135, "600 K": 0.135}}, "dielectric_response": {"method": "Perturbation theory in r²SCAN+rVV10 by our DFT code, on one shifted k-point, with the ions' part from the harmonic modes at Γ. One soft mode can dominate that part in a cell.", "known_error": "These weren't checked against measurements, and defect levels in a quenched cell's gap can inflate them. In 99 chalcogenide cells the electronic constant was a median 6% above that of a method in VASP, and the static one 9%.", "electronic_dielectric_constant": 6.51, "static_dielectric_constant": 8.37, "mean_born_charges_e": {"Ge": 2.33, "Se": -0.92, "Te": 0.55}}, "run_times": ["r²SCAN+rVV10 relaxation, perturbation theory with a field and Allen–Feldman sums in our DFT code (100 atoms): 1,044 s on 16 vCPUs (AMD EPYC)."]}